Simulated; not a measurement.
{"formula": "TaMoN", "space_group": "P4/nmm", "property": "a calculation that gave no result", "of": {"calculation": "a core-hole calculation", "settings": {"element": "Ta"}}, "method": {"name": "a core-hole calculation, for the crystal as relaxed in r²SCAN", "program": "VASP 6.6.1"}, "structure": {"origin_choice": 2, "cell": {"a": 3.077, "c": 7.814}, "sites": [["Ta", "2c", 0.25, 0.25, 0.1664], ["Mo", "2c", 0.25, 0.25, 0.597], ["N", "2c", 0.25, 0.25, 0.8768]], "relaxed_in": "r²SCAN", "starting_structure": "a measured one from the Crystallography Open Database"}, "ground_state": {"method": "r²SCAN", "program": "our DFT code", "energy_above_hull_meV_per_atom": 19, "magnetic_order": "none"}, "notes_on_the_results": {"notes": ["The electrons did not reach self-consistency."]}, "run_times": {"this_calculation": ["VASP, r²SCAN ground state with its core levels (6 atoms, 1,152 k-points): 64 s on 16 vCPUs (AMD EPYC).", "VASP, r²SCAN ΔSCF core-level binding energy from a ground state and a core-hole run, with its SCF unconverged (48 atoms, 36 k-points): 2.1 h on 16 vCPUs (AMD EPYC).", "Together these used 34 vCPU-hours."]}}